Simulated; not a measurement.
{"kind": "the pinning of a ferroelectric domain wall by a point defect", "material": "Hf₀.₅Zr₀.₅O₂ (ordered, in planes that alternate along c)", "phase": "the polar orthorhombic phase (Pca2₁), with its long axis a, its polar and spacer layers of oxygen stacked along b, and its polar axis c. Its non-polar parent is taken as the cubic fluorite", "condition": "a bulk crystal strained across its polar axis, by −1% in both directions, with c relaxed, as in a film", "wall": "180° wall on (010), with the tetragonal pattern kept and the polar layers in register", "domains": "B is A under the operation (−a,b,−c) about a cation's site of the cubic fluorite. The tetragonal pattern is the oxygen columns' alternating shift along a.", "route": "As the wall moves, each oxygen stays within its own tetrahedron of cations.", "defect": "N in place of O, with a charge of −1", "site": "at (0.25, 0.75, 0.25) of the non-polar parent's cell. The oxygen's site has 3 cation neighbours in A and 3 in B", "method": "Plane-wave PAW DFT at 0 K, with no applied field and no zero-point energy, in our DFT code, whose builds are named with the runs below. The main method is r²SCAN+rVV10, on whose forces the structures were relaxed. The periodic cell has 216 sites and two walls, and is 45 Å long. Its vectors are held at the clean cell's, midway through a step. The defect repeats every 7.3 Å along the wall, one to 53 Å², and every energy is for that area. A uniform background balances its charge, with no correction. Its images make a charged sheet, whose field can attract a wall that is more polarisable than a domain. One wall was put at 4 places, 5.0 Å apart. At each, the defect began on its own site, wherever the switching had carried that, and its diffusion wasn't searched. Deep in a domain the defect lies 12.5 Å or more from either wall. Each time DFT relaxed it, the learned potential PET-MAD then relaxed 11 shaken copies, and DFT tried the lowest other forms that it found, and those from the wall's other places, if any. PET-MAD also relaxed up to 12 starts each time with one nearby oxygen moved by about 1 Å. DFT tried up to three low forms from those, and any like forms from the other places, short of a hop, which lowered none of the structures. Switching carries the defect along, and a wall that leaves it behind wasn't calculated. A wall's stated distance leaves out any slide or lean of under a fifth of a step. At its lowest place, the host's moves and any empty site count from a clean cell whose wall lies only about there, which can shift them by 0.1 Å or more. A climbing elastic band joins each place to the next. It began on the clean wall's path, and on another too where PET-MAD found a lower one from other orders of the moving rows. The values in r²SCAN, PBEsol, LDA and HSE06 are single points on the main method's structures, stretched to each one's own lattice, which tend to agree better than separate relaxations would. At this wall the LDA can favour the form halfway through a step, where it usually has no point. So its barriers, which count from a band's ends, can lie far under its highest climbs, as they did by 21 to 69% in three alloys that are rich in Zr. Our DFT code's energies are on a shifted 2×2×1 k-mesh, at a cutoff of 540 eV (510 in HSE06). Its search for lower electronic states was on for each of those points, which were closed shells, without spin.", "numerical_checks": "For 55 cases in AlN, GaN and ZnO, a cell of 1.5 or 2 times the area, with longer columns, changed 54 bindings by 0.012 eV on average (7% of their mean size, and 0.15 eV at most, though some under 0.04 eV rose by half or more), and one by 0.22 eV, or 46% (GaN's N vacancy with a charge of +3, which took another form in the wider cell). But the barrier through the defect, less the clean wall's, fell in 46 of the 47 that have one, on average by about 100% of its mean size, and in nine enough to change its sign. For three defects in PbTiO₃, at 2.25 times the area, those two changes were 27% and 87%. For six at HfO₂'s Pbca wall, at twice the area, they were 7% and 104%, and for a charged vacancy the second changed sign. At another of HfO₂'s (010) walls three bindings fell by 8 to 38%, most for a charged vacancy that had held the wall partway through a step. So barriers, and such bindings, hold only for the cell that is named. Other walls of fluorites, and the niobates, hadn't been compared so. In 16 cases VASP's bindings on the same structures differed by 4% on average. Three times as many shaken copies changed none of 15 defects in AlN, HfO₂ and PbTiO₃ by over 1 meV, but shakes can miss a lower form altogether. Only fluorites can have had such starts, and the method says if they did. ", "series": ["The 180° wall on (010), with the tetragonal pattern kept and the polar layers in register, moving so that each oxygen stays within its own tetrahedron of cations, in Hf₀.₅Zr₀.₅O₂ (ordered, in planes that alternate along c), a bulk crystal strained across its polar axis, by −1% in both directions, with c relaxed, as in a film, with a defect at (0.25, 0.75, 0.25) of the non-polar parent's cell, in a supercell of 216 sites, changing the defect", "The 180° wall on (010), with the tetragonal pattern kept and the polar layers in register, moving so that each oxygen stays within its own tetrahedron of cations, in Hf₀.₅Zr₀.₅O₂ (ordered, in planes that alternate along c), with N in place of O, with a charge of −1, at (0.25, 0.75, 0.25) of the non-polar parent's cell, changing the biaxial strain"], "lab_check": "No measured wall energy, barrier or binding energy was found for HfO₂ or ZrO₂, so these values are unchecked. Of the first twelve 180° walls calculated in Hf₀.₅Zr₀.₅O₂, the main method's lowest is the one that is locally Pbca, which is the one that has been imaged (PMC8814215). That is a weak test, since earlier calculations agree. A preprint's line scans find more La at two of HfO₂'s walls than in the domains (arXiv:2603.15041), and our mark, set beforehand, was that La paired with a vacancy binds by over 0.05 eV at more than half of the walls. It does so at four of the six that were calculated, one of them by only 0.07 eV, and the other two give no binding, since the vacancy hops. That too is weak, as it tests only a sign, and our rule for telling a hop was settled after those runs.", "doubts": ["Some of these results are doubtful; see the notes after them."], "frame": "The wall lies in the xy plane, with the domain A above it and B below, and a step moves it upwards, so that B grows. From the non-polar parent, A's cations are shifted against its anions towards +x, and B's towards −x, and at a 90° wall both towards +z as well. A row is a line of atoms along x.", "meanings": "The binding energy is how far the lowest of the wall's places lies below the defect deep in the domain that it prefers. It's about zero or negative for a defect that repels the wall. It's counted from the named site, and another may be far lower even in a domain. The highest climb is the largest rise from any place to a later one as the wall passes, where steps beyond those calculated are taken to have the clean barrier.", "binding_energy_eV": {"r²SCAN+rVV10": 0.343, "r²SCAN": 0.299, "PBEsol": 0.383, "LDA": 0.507, "HSE06": 0.37}, "energy_deep_in_B_less_that_deep_in_A_eV": {"r²SCAN+rVV10": -0.043, "r²SCAN": -0.034, "PBEsol": -0.032, "LDA": -0.029, "HSE06": -0.03}, "clean_wall's_barrier_eV": {"r²SCAN+rVV10": 0.097, "r²SCAN": 0.116, "PBEsol": 0.08, "LDA": 0.025, "HSE06": 0.094}, "highest_climb_to_pass_the_defect_upwards_and_downwards_eV": {"r²SCAN+rVV10": [0.44, 0.483], "r²SCAN": [0.415, 0.45], "PBEsol": [0.463, 0.495], "LDA": [0.532, 0.561], "HSE06": [0.464, 0.494]}, "agreement": "The methods agree on the sign of the defect's binding energy to the wall, and span 41% of the largest value. The methods agree on the sign of the highest climb to pass the defect, in the harder direction, less the clean wall's barrier, and span 38% of the largest value.", "as_the_wall_passes": {"states": ["defect deep in A", "wall 4.5 Å below the defect", "top of band 1", "wall 0.1 Å below the defect", "top of band 2", "wall 7.4 Å above the defect", "defect deep in B"], "energies_eV": {"r²SCAN+rVV10": [0.0, -0.073, -0.048, -0.386, 0.014, -0.057, -0.043], "r²SCAN": [0.0, -0.034, 0.003, -0.334, 0.065, -0.052, -0.034], "PBEsol": [0.0, -0.103, -0.091, -0.415, -0.036, -0.049, -0.032], "LDA": [0.0, -0.211, -0.24, -0.536, -0.176, -0.051, -0.029], "HSE06": [0.0, -0.074, -0.068, -0.4, -0.018, -0.055, -0.03]}}, "in_r²SCAN+rVV10": {"clean_wall_energy_mJ_per_m2": 410, "single_domain": {"lattice_Å": {"a": 5.198, "b": 4.989, "c": 5.096}, "tensile_stress_GPa": {"a": -5.0, "b": -4.9, "c": 0.0}, "change_of_polarisation_as_the_wall_passes_by_Berry_phases_µC_per_cm2": 114.2}, "deep_in_A": {"N in place of O": {"distances_to_the_nearest_counter_ions_Å": [1.99, 2.06, 2.08, 3.2], "Bader_charge": -1.69}, "furthest_move_of_a_host_atom": "O, by 0.10 Å"}, "deep_in_B": {"N in place of O": {"distances_to_the_nearest_counter_ions_Å": [1.98, 2.06, 2.11, 3.31], "Bader_charge": -1.66}, "furthest_move_of_a_host_atom": "O, by 0.10 Å"}, "at_the_lowest_of_the_wall's_places": {"N in place of O": {"distances_to_the_nearest_counter_ions_Å": [2.05, 2.05, 2.22, 2.22], "Bader_charge": -1.74}, "furthest_move_of_a_host_atom": "O, by 0.12 Å"}}, "from_the_last_filled_level_to_the_first_empty_one_on_the_k-mesh_deep_in_A_deep_in_B_and_at_the_lowest_place_eV": {"about": "The charged sheet bends the bands across this cell, which can narrow these by 1 eV or more, and in a squat cell its images can widen them. So they're neither the crystal's gap nor a lone defect's level.", "r²SCAN+rVV10": [3.21, 3.3, 3.9], "HSE06": [4.06, 4.16, 4.84], "with_the_walls_and_no_defect": {"r²SCAN+rVV10": 4.53, "HSE06": 5.64}}, "structure_in_r²SCAN+rVV10": {"about": "The atoms within 3.9 Å of the defect at the lowest of the wall's places, in Å from it.", "atoms": ["N 0.000 0.000 0.000", "Zr 1.256 1.081 1.209", "Hf -1.248 1.102 -1.202", "Zr 1.203 -1.423 -1.208", "Hf -1.194 -1.425 1.219", "O -0.011 -2.592 0.004", "O -2.595 -0.429 0.056", "O 2.615 -0.424 -0.023", "O -0.140 -0.338 2.665", "O -0.012 2.700 0.002", "O 0.146 -0.343 -2.675", "O -0.005 2.213 -2.431", "O 0.006 2.225 2.436", "O -2.537 2.152 0.012", "O 2.545 2.154 -0.013", "O -2.404 0.003 -2.565", "O 2.440 -0.001 2.597", "O 2.698 0.030 -2.611", "O -2.669 0.034 2.642", "O 0.018 -2.968 2.444", "O -0.015 -2.980 -2.438"]}, "notes_on_the_results": {"doubts": ["From 3 of its places all or part of the flat wall leant or moved, as it relaxed or in the search for lower forms.", "At its lowest place the wall is partway through a step. Holding it there costs more for a larger area, so the binding depends on the defects' spacing."]}, "run_times": ["r²SCAN+rVV10 relaxation of the unit cell in our DFT code, with starts or steps proposed by the learned potential PET-MAD, and its Berry phases, 2 runs (12 atoms): 55 to 88 s each on 8 vCPUs (AMD EPYC).", "r²SCAN+rVV10 relaxations and elastic bands of a clean wall in our DFT code, with starts or steps proposed by the learned potential PET-MAD and a rough term for long-range fields (108 atoms): 1,889 s on 16 vCPUs (AMD EPYC).", "r²SCAN+rVV10 single points in our DFT code, with a search for lower electronic states, 3 runs (108 to 216 atoms): 861 to 3,323 s each on 16 vCPUs (AMD EPYC 9755, Intel Xeon).", "r²SCAN+rVV10 relaxations and elastic bands of the clean wall in the defect's cell, in our DFT code, with starts or steps proposed by the learned potential PET-MAD (216 atoms): 2,765 s on 32 vCPUs (Intel Xeon).", "r²SCAN+rVV10 relaxations of the defect with the wall at one place, in our DFT code, with starts or steps proposed by the learned potential PET-MAD, 6 runs (216 atoms): 365 to 1,924 s each on 16 vCPUs (AMD EPYC, Intel Xeon).", "r²SCAN+rVV10 relaxations in our DFT code, where the defect's forms at the wall's places differed, from each other's (216 atoms): 2,190 s on 16 vCPUs (AMD EPYC).", "a search by the learned potential PET-MAD for forms of the defect with one anion moved far, and r²SCAN+rVV10 relaxations in our DFT code of any low ones, 6 runs: 173 to 337 s each on 16 vCPUs (AMD EPYC, Intel Xeon).", "r²SCAN+rVV10 elastic bands of one step of the wall, in our DFT code, with starts or steps proposed by the learned potential PET-MAD, 2 runs (216 atoms): 2,642 to 6,666 s each on 16 vCPUs (AMD EPYC, Intel Xeon).", "r²SCAN relaxation of the unit cell in our DFT code, with starts or steps proposed by the learned potential PET-MAD, and its Berry phases, 2 runs (12 atoms): 61 to 98 s each on 8 vCPUs (AMD EPYC).", "r²SCAN single points in our DFT code, with a search for lower electronic states, 2 runs (216 atoms): 1,818 to 2,906 s each on 16 vCPUs (AMD EPYC, Intel Xeon).", "PBEsol relaxation of the unit cell in our DFT code, with starts or steps proposed by the learned potential PET-MAD, and its Berry phases, 2 runs (12 atoms): 62 to 103 s each on 8 vCPUs (AMD EPYC).", "PBEsol single points in our DFT code, with a search for lower electronic states, 2 runs (216 atoms): 363 to 443 s each on 16 vCPUs (AMD EPYC, Intel Xeon).", "LDA relaxation of the unit cell in our DFT code, with starts or steps proposed by the learned potential PET-MAD, and its Berry phases, 2 runs (12 atoms): 55 to 106 s each on 8 vCPUs (AMD EPYC).", "LDA single points in our DFT code, with a search for lower electronic states, 2 runs (216 atoms): 330 to 741 s each on 16 vCPUs (AMD EPYC, AMD EPYC 9755).", "HSE06 relaxation of the unit cell in our DFT code, with starts or steps proposed by the learned potential PET-MAD, 2 runs (12 atoms): 60 to 95 s each on 8 vCPUs (AMD EPYC).", "HSE06 single points in our DFT code, with a search for lower electronic states (216 atoms): 13,578 s on 32 vCPUs (Intel Xeon).", "HSE06 single points in our DFT code, with a search for lower electronic states (216 atoms): 203 s on one H100."]}